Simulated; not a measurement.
{"formula": "Ca6Co3ScO12", "space_group": "C2", "property": "band gap and magnetic moments under pressure", "method": {"name": "r²SCAN+U (U = 2.3 eV on Co), from cells of slightly less and more volume with the shape and atoms relaxed, at 0 K", "program": "dft", "known_error": "In our tests of r²SCAN on nine mostly stiff crystals without moments, the gap's dE/d ln V was on average 1.0 eV from the measured one and its dE/dP 7 meV per GPa, though a soft crystal's error per GPa can be many times that, and those tests say nothing of a magnet's slopes."}, "notes": ["The remaining notes are on the crystal's structure and ground state.", "In our tests on oxides, the gap in r²SCAN with a U missed measured ones by 0.5 eV on average, and was about as often too wide as too narrow.", "r²SCAN+U can choose the wrong magnetic order, or give one to a crystal that really has none.", "With a U, an order of the d orbitals can distort a crystal far more than it really does."], "caution": "Some of these results are doubtful; see the notes after them.", "values": {"gap_slope_with_pressure_meV_per_GPa": -2.6, "gap_slope_with_log_volume_eV": 0.37, "least_direct_gap_slope_with_log_volume_eV": 0.4, "log_moment_slope_with_log_volume": 0.16, "hydrostatic_bulk_modulus_GPa": 142}, "structure": {"cell": {"a": 8.721, "b": 9.086, "c": 6.317, "beta": 93.45}, "sites": [["Ca", "2a", 0, 0, 0], ["Ca", "2b", 0, 0.7608, 0.5], ["Ca", "4c", 0.1817, 0.4484, 0.6335], ["Ca", "4c", 0.1831, 0.3184, 0.1308], ["Co", "2a", 0, 0.6377, 0], ["Co", "4c", 0.2482, 0.6312, 0.2496], ["Sc", "2b", 0, 0.1312, 0.5], ["O", "4c", 0.0611, 0.2318, 0.7944], ["O", "4c", 0.0612, 0.5308, 0.2919], ["O", "4c", 0.1239, 0.7959, 0.1597], ["O", "4c", 0.1262, 0.9646, 0.6631], ["O", "4c", 0.2194, 0.5678, 0.9614], ["O", "4c", 0.2271, 0.1971, 0.4596]], "relaxed_in": "r²SCAN+U (U = 2.3 eV on Co)", "starting_structure": "a calculated one from the Materials Project"}, "ground_state": {"method": "r²SCAN+U", "program": "dft", "energy_above_hull_meV_per_atom": 17, "band_gap_eV": 1.62, "magnetic_order": "antiferromagnetic", "kind_of_order_is_decided_in_this_method": false}, "notes_on_the_results": {"notes": ["With 2% less and more volume (steps of 0.02 in ln V), and the shape and atoms relaxed, in the same magnetic order, the pressure changes by +2.97 and −2.71 GPa, which is a bulk modulus of 142 GPa. Each 1% of volume changes a by 0.30%, b by 0.36% and c by 0.34%, and the angles too.", "The r²SCAN+U gap changes by −9 meV when squeezed and by +6 meV when stretched, so dE/d ln V is 0.37 eV and dE/dP is −2.6 meV per GPa.", "The least direct gap changes by −9 meV when squeezed and by +7 meV when stretched, so its dE/d ln V is 0.40 eV and its dE/dP is −2.8 meV per GPa.", "The integral of the spin density's size, which is 0.19 μB per atom, changes by −0.27% when squeezed and by +0.39% when stretched, so d ln m/d ln V is 0.16.", "A slope of under 1 eV in the volume is within the method's error, so even its sign is unsure.", "The remaining notes are on the crystal's structure and ground state.", "The crystal's relaxation began in space group R32 with 22 atoms in the primitive cell, and didn't keep that symmetry."]}, "run_times": {"this_property": ["r²SCAN+U relaxation in a fixed cell, 7 runs (44 atoms, 72 k-points, spin-polarised): from 3.0 min (2 steps) to 6.8 min (5 steps) on 16 vCPUs (AMD EPYC), summing to 34 min.", "r²SCAN+U single point with band energies, 3 runs (44 atoms, 72 k-points, bands at 29 k-points, spin-polarised): 2.2 to 2.4 min each on 16 vCPUs (AMD EPYC), summing to 6.9 min.", "Together these used 11 vCPU-hours."]}}